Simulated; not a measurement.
{"reaction": "Mo(thd)3 + NH3 → Mo(NH2)(thd)2 + Hthd", "what": "Exchange of thd in tris(2,2,6,6-tetramethyl-3,5-heptanedionato)molybdenum with NH3, in the gas", "ligands": {"thd": "2,2,6,6-tetramethyl-3,5-heptanedionato", "NH2": "amido"}, "about": "Each species is calculated as one uncharged molecule in vacuum, in its lowest form found, whatever its form in a real solid, liquid or vapour. Molecules are chosen to fill series, and some have never been made.", "series": ["Exchange of X in MoX3 with NH3, in the gas"], "method": {"program": "The DFT code, in Gaussian basis sets, with all electrons and scalar relativity (X2C).", "structures": "Shapes, conformers and spins were searched with the learned potential OrbMol-v2. The lowest few of each spin were then relaxed in PBE0-D3(BJ), which also gave the harmonic vibrations. That used x2c-TZVPPall on C and H, and the energies' basis on other atoms.", "energies": "Single points on those structures, each with a search for lower electronic states, in x2c-TZVPPall (quadruple zeta from K on) with added diffuse functions, and with no counterpoise correction. Open shells are unrestricted, and so is a singlet where that lowers it. Each species has the spin that is lowest in ωB97M-V, which is the main method. ωB97M(2) is a double hybrid. Its second-order term can fail badly for a partly filled d shell, above all in the first row.", "thermal_terms": "An ideal gas at 1 bar, of rigid rotors with PBE0-D3(BJ)'s unscaled harmonic vibrations. The entropy of modes under about 100 cm⁻¹ is damped by Grimme's formula. Only one conformer counts, so entropies and free energies of floppy molecules are rough. All the methods share these terms, and the spin–orbit shift.", "charges_and_bond_orders": "Intrinsic charges and spin populations come from the DFT code's own form of intrinsic atomic orbitals, and bond orders are Wiberg–Mayer indices in similar orbitals.", "spin_orbit_coupling": "Its shift is that of self-consistent two-component PBE0, in a triple-zeta basis with spin–orbit core potentials on heavy atoms. A light degenerate radical has its first-order lowering instead, and a free F, Cl or Br atom has its hydride's shift plus that lowering (an atom's from the DFT code's built-in PBE atom)."}, "check_against_measurements": "This reaction counts as unchecked, as the check had too few cases like it. On 30 measured exchange enthalpies (nearly all the mean, per ligand, of replacing all of a centre's halides, methyls or hydrides with HF or water), ωB97M-V is off by a mean of 5 kJ/mol (11%), and passes the marks that were set beforehand.", "check_of_the_search": "Of 139 random reactions that were searched again, with 2.5 times the effort and other random starts, 0 of 263 species and 2 of 32 saddles came out over 4 kJ/mol lower. The largest fall in a barrier was 41 kJ/mol (13%). The reaction enthalpies moved by a mean of 0.1 kJ/mol (0.04%). That leaves out 1 whose repeat hadn't ended.", "products_less_reactants": {"enthalpy_at_298_K_kJ_per_mol": {"ωB97M-V": 173.5, "PBE0-D3(BJ)": 159.5, "r²SCAN-D4": 170.7, "ωB97M(2)": 176.3}, "agreement": "The 4 values agree on its sign. They span 17 kJ/mol, or 10% of ωB97M-V's.", "its_parts_kJ_per_mol": {"ωB97M-V electronic energy": 175.8, "spin–orbit shift": -0.1, "PBE0-D3(BJ) zero-point energy": 2.5, "heating to 298 K": -4.6}, "PBE0-D3(BJ)_entropy_at_298_K_J_per_mol_K": 58, "ωB97M-V_Gibbs_energy_at_1_bar_kJ_per_mol": {"298 K": 156, "500 K": 143, "700 K": 129}, "D3(BJ)_dispersion's_part_of_PBE0's_value_kJ_per_mol": 18.6}, "species": [{"species": "Mo(thd)3", "name": "tris(2,2,6,6-tetramethyl-3,5-heptanedionato)molybdenum", "formula": "C33H57MoO6", "spin": "quartet", "⟨S²⟩_in_ωB97M-V": 3.759, "spins_tried": ["doublet", "quartet"], "electronic_energies_of_other_low_spins_over_this_one_kJ_per_mol": {"broken-symmetry doublet (a mixture of spins, with ⟨S²⟩ = 1.63 in ωB97M-V)": {"ωB97M-V": 75.6, "PBE0-D3(BJ)": 71.3, "r²SCAN-D4": 64.5, "ωB97M(2)": 71.9}}, "starts_relaxed": {"by the learned potential": 74, "by DFT, until clearly higher": 4}, "in_PBE0-D3(BJ)": {"bonds_to_the_centre": [{"ligand": "thd", "count": 3, "binds": "by 2 of its 2 possible donor atoms", "distances_Å": {"Mo–O": [2.058, 2.059]}, "sum_of_those_bonds'_orders": 0.9, "ligand's_intrinsic_charge_e": -0.48}], "angles_degrees": {"O–Mo–O": [87, 88, 90, 92, 93, 177, 180]}, "centre's_charge_e": {"intrinsic": 1.43, "Bader": 2.12}, "centre's_intrinsic_spin_population": 2.65, "dipole_moment_D": 0.46, "highest_filled_level_eV": -4.8, "orbital_gap_eV": 3.08, "zero_point_energy_kJ_per_mol": 2226.7, "entropy_at_298_K_J_per_mol_K": 1117, "strongest_harmonic_infrared_bands_[cm⁻¹,km/mol]": [[1456, 415], [1565, 1241], [1603, 1247], [3046, 456], [3121, 470]], "atoms_Å": "Mo 0.000 0.000 0.000; C 2.206 -2.546 -3.327; C 1.253 -1.495 -3.905; C -0.090 -2.152 -4.237; C 1.857 -0.910 -5.174; C 1.005 -0.464 -2.808; O 0.474 -0.950 -1.764; C 1.350 0.880 -2.979; C 1.188 1.893 -2.028; C 1.574 3.338 -2.331; C 2.587 3.777 -1.270; C 0.301 4.181 -2.201; C 2.173 3.538 -3.716; O 0.717 1.726 -0.863; H 1.793 -2.981 -2.417; H 3.176 -2.104 -3.087; H 2.367 -3.343 -4.057; H -0.790 -1.422 -4.651; H -0.537 -2.586 -3.343; H 0.057 -2.941 -4.977; H 2.832 -0.455 -4.988; H 2.000 -1.708 -5.905; H 1.205 -0.161 -5.625; H 1.779 1.160 -3.925; H 2.176 3.651 -0.269; H 2.843 4.829 -1.416; H 3.506 3.191 -1.340; H 0.539 5.237 -2.349; H -0.437 3.890 -2.952; H -0.145 4.055 -1.215; H 3.090 2.960 -3.849; H 2.423 4.592 -3.851; H 1.471 3.262 -4.506; C -4.934 2.546 -0.442; C -3.929 1.582 -1.054; C -4.603 0.229 -1.294; C -3.432 2.148 -2.388; C -2.700 1.336 -0.183; O -1.871 0.520 -0.688; C -2.542 1.976 1.050; C -1.468 1.797 1.927; C -1.401 2.536 3.260; C -1.295 1.485 4.369; C -0.127 3.388 3.240; C -2.601 3.433 3.528; O -0.474 1.038 1.713; H -5.325 2.177 0.509; H -5.780 2.665 -1.123; H -4.502 3.535 -0.278; H -4.970 -0.196 -0.357; H -3.903 -0.477 -1.739; H -5.454 0.353 -1.967; H -2.950 3.118 -2.245; H -4.274 2.284 -3.071; H -2.711 1.473 -2.848; H -3.322 2.648 1.359; H -0.436 0.836 4.201; H -1.180 1.978 5.337; H -2.193 0.865 4.407; H 0.749 2.765 3.061; H -0.176 4.145 2.454; H -0.007 3.898 4.198; H -2.700 4.216 2.774; H -3.533 2.865 3.562; H -2.477 3.921 4.497; C 4.203 -3.026 2.052; C 3.746 -1.701 1.456; C 4.093 -0.564 2.421; C 4.462 -1.474 0.121; C 2.247 -1.633 1.182; O 1.866 -0.524 0.698; C 1.407 -2.718 1.451; C 0.022 -2.741 1.259; C -0.806 -3.976 1.601; C -1.873 -3.554 2.614; C -1.484 -4.436 0.306; C 0.011 -5.124 2.177; O -0.663 -1.779 0.795; H 3.998 -3.864 1.384; H 5.281 -2.992 2.219; H 3.725 -3.224 3.014; H 5.171 -0.540 2.594; H 3.781 0.396 2.011; H 3.596 -0.704 3.384; H 4.235 -2.276 -0.585; H 5.542 -1.453 0.277; H 4.153 -0.529 -0.325; H 1.862 -3.603 1.857; H -2.476 -2.737 2.220; H -1.415 -3.223 3.549; H -2.528 -4.399 2.836; H -2.132 -5.291 0.511; H -0.743 -4.740 -0.437; H -2.085 -3.633 -0.119; H 0.506 -4.843 3.109; H -0.652 -5.964 2.394; H 0.769 -5.476 1.474"}}, {"species": "NH3", "name": "ammonia", "formula": "H3N", "smiles": "N", "spin": "singlet"}, {"species": "Mo(NH2)(thd)2", "name": "amidobis(2,2,6,6-tetramethyl-3,5-heptanedionato)molybdenum", "formula": "C22H40MoNO4", "spin": "quartet", "⟨S²⟩_in_ωB97M-V": 3.763, "spins_tried": ["doublet", "quartet"], "electronic_energies_of_other_low_spins_over_this_one_kJ_per_mol": {"doublet": {"ωB97M-V": 35.6, "PBE0-D3(BJ)": 16.4, "r²SCAN-D4": 3.0, "ωB97M(2)": 13.9}}, "starts_relaxed": {"by the learned potential": 114, "by DFT, until clearly higher": 4}, "in_PBE0-D3(BJ)": {"bonds_to_the_centre": [{"ligand": "NH2", "count": 1, "distances_Å": {"Mo–N": 1.959}, "bond_order": 1.01, "relaxed_force_constant_N_per_m": 323, "ligand's_intrinsic_charge_e": -0.36}, {"ligand": "thd", "count": 2, "binds": "by 2 of its 2 possible donor atoms", "distances_Å": {"Mo–O": [2.064, 2.072]}, "sum_of_those_bonds'_orders": 0.89, "ligand's_intrinsic_charge_e": -0.49}], "angles_degrees": {"N–Mo–O": [92, 139], "O–Mo–O": [83, 87, 90, 176]}, "centre's_charge_e": {"intrinsic": 1.33, "Bader": 1.95}, "centre's_intrinsic_spin_population": 2.77, "dipole_moment_D": 2.06, "highest_filled_level_eV": -4.67, "orbital_gap_eV": 3.0, "zero_point_energy_kJ_per_mol": 1551.1, "entropy_at_298_K_J_per_mol_K": 868, "strongest_harmonic_infrared_bands_[cm⁻¹,km/mol]": [[1452, 386], [1564, 882], [1600, 568], [3047, 296], [3122, 316]], "atoms_Å": "Mo 0.000 0.000 0.000; N 1.306 0.049 -1.460; H 1.091 -0.087 -2.438; H 2.297 0.213 -1.349; C -2.869 -1.746 -3.438; C -3.575 -1.267 -2.167; C -4.777 -2.160 -1.892; C -4.052 0.176 -2.360; C -2.549 -1.249 -1.037; O -1.527 -0.536 -1.281; C -2.761 -1.966 0.144; C -1.888 -2.023 1.234; C -2.180 -2.908 2.443; C -1.005 -3.879 2.592; C -3.476 -3.698 2.327; C -2.249 -2.000 3.674; O -0.801 -1.376 1.327; H -3.562 -1.710 -4.282; H -2.011 -1.115 -3.664; H -2.521 -2.776 -3.328; H -4.485 -3.203 -1.752; H -5.458 -2.118 -2.744; H -5.332 -1.834 -1.010; H -4.758 0.225 -3.192; H -4.556 0.545 -1.463; H -3.211 0.835 -2.574; H -3.661 -2.550 0.207; H -0.067 -3.336 2.694; H -0.929 -4.538 1.724; H -1.150 -4.501 3.478; H -3.464 -4.375 1.470; H -4.345 -3.043 2.240; H -3.609 -4.304 3.225; H -2.371 -2.606 4.575; H -3.099 -1.318 3.606; H -1.339 -1.408 3.768; C -3.465 1.778 2.718; C -2.283 2.736 2.547; C -2.598 3.740 1.434; C -2.049 3.485 3.851; C -1.084 1.909 2.089; O -1.276 1.296 0.995; C 0.098 1.865 2.833; C 1.272 1.201 2.464; C 2.508 1.229 3.359; C 3.674 1.783 2.536; C 2.805 -0.221 3.756; C 2.338 2.068 4.618; O 1.425 0.533 1.395; H -3.641 1.214 1.803; H -3.278 1.071 3.529; H -4.367 2.344 2.963; H -1.768 4.435 1.287; H -3.484 4.321 1.701; H -2.787 3.226 0.493; H -2.947 4.051 4.107; H -1.841 2.805 4.679; H -1.223 4.195 3.770; H 0.116 2.414 3.756; H 4.591 1.757 3.129; H 3.489 2.819 2.242; H 3.824 1.192 1.634; H 2.947 -0.841 2.871; H 3.712 -0.261 4.362; H 1.985 -0.642 4.341; H 3.262 2.036 5.199; H 1.536 1.688 5.255; H 2.130 3.114 4.385"}}, {"species": "Hthd", "name": "2,2,6,6-tetramethyl-3,5-heptanedione (enol)", "formula": "C11H20O2", "smiles": "CC(C)(C)C(=O)/C=C(\\O)C(C)(C)C", "spin": "singlet"}], "run_times": ["search over shapes, conformers and spins, with the learned potential OrbMol-v2, 4 runs (4 to 97 atoms): 11 to 3,313 s each on 4 vCPUs (AMD EPYC).", "PBE0-D3(BJ) relaxations and vibrations, in the DFT code, 2 runs (68 to 97 atoms): 525 to 780 s each on one H200.", "single points in four functionals, with PBE0's charges and bond orders, in the DFT code, 4 runs (68 to 97 atoms): 73 to 236 s each on one H200.", "PBE0-D3(BJ) relaxations and vibrations, in the DFT code (4 atoms): 7 s on 4 vCPUs (AMD EPYC).", "single points in four functionals, with PBE0's charges and bond orders, in the DFT code, 2 runs (4 atoms): 7 to 15 s each on 4 vCPUs (AMD EPYC).", "PBE0-D3(BJ) relaxations and vibrations, in the DFT code (33 atoms): 122 s on 16 vCPUs (AMD EPYC).", "single points in four functionals, with PBE0's charges and bond orders, in the DFT code (33 atoms): 116 s on 16 vCPUs (AMD EPYC).", "PBE0 single points without and with spin–orbit coupling, in the DFT code, 4 runs (68 to 101 atoms): 483 to 6,066 s each on 32 vCPUs (AMD EPYC, Intel Xeon).", "PBE0 single points without and with spin–orbit coupling, in the DFT code, 2 runs (4 atoms): 3 to 4 s each on 4 vCPUs (AMD EPYC).", "PBE0 single points without and with spin–orbit coupling, in the DFT code (33 atoms): 37 s on 8 vCPUs (AMD EPYC).", "search for the saddle point, with the learned potential OrbMol-v2, 2 runs (101 atoms): 15,199 to 15,740 s each on 4 vCPUs (AMD EPYC).", "PBE0-D3(BJ) saddle search and vibrations, in the DFT code (101 atoms): 75 s on one H100.", "ωB97M-V saddle search, relaxations and vibrations, in the DFT code (101 atoms): 6,280 s on 60 vCPUs (AMD EPYC).", "single points in four functionals, with PBE0's charges and bond orders, in the DFT code, 2 runs (97 to 101 atoms): 168 to 201 s each on one H100."]}